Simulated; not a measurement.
{"formula": "CuMn2S4", "space_group": "Fd-3m", "property": "relaxed structure and formation energy", "method": {"name": "r²SCAN", "program": "dft", "known_error": "On magnetic metals in our tests, it missed measured formation enthalpies by 0.08 eV per atom and volumes by 2% on average. Its competing phases and elements may have used one too. Put on one zero, their energies agreed within 0.13 meV per atom in nine of ten, but about one magnetic run in fifty ended in another state."}, "notes": ["A learned potential took the relaxation's first steps, and DFT finished it. No distortion of lower symmetry was looked for, except any that an order of spins or orbitals brings, so the crystal may be unstable against one.", "The hull is built from a list of measured and predicted phases of these elements, in the same method. Most of those were relaxed by a learned potential and then loosely by DFT, which in a few left the potential's cell as it was.", "In our tests the cohesive energies of 22 transition metals missed by 0.4 eV per atom on average, and a compound carries its elements' errors in proportion.", "The states at the Fermi level are averaged over about 0.1 eV.", "The formation energy is relative to fcc Cu, antiferromagnetic δ-Mn (lower in r²SCAN than its usual form) and orthorhombic S₈.", "Our list of phases has no other structure of this formula, so none was compared.", "Without a U, r²SCAN can turn an insulating sulfide or selenide with moments into a metal, as r²SCAN did GaV₄S₈ in our tests, though most such metals had no gap in HSE06 either.", "r²SCAN can give a metal moments that are too large, or that the real one lacks, and can choose the wrong order."], "values": {"formation_energy_eV_per_atom": -0.788, "energy_above_hull_meV_per_atom": 0, "cohesive_energy_eV_per_atom": 3.96, "band_gap_eV": 0.0, "states_at_fermi_level_per_eV_per_atom": 0.37, "unenhanced_sommerfeld_coefficient_mJ_per_K2_per_mol_of_atoms": 0.88, "density_g_per_cm3": 4.14, "volume_Å3_per_atom": 17.3, "magnetic_order": "ferromagnetic", "kind_of_order_is_decided_in_this_method": true, "net_moment_μB_per_formula_unit": 7.0, "dimensions_of_bonding": 3, "is_polar": false, "nearest_neighbours_Å": {"Cu–S": 2.26, "Mn–S": 2.41}, "neighbours": {"Cu": "4 S at 2.26 Å [CuS₄ tetrahedron]", "Mn": "6 S at 2.41 Å [MnS₆ octahedron, angles 87 to 93°]", "S": "1 Cu at 2.26 Å and 3 Mn at 2.41 Å"}, "shortest_distances_of_other_pairs_Å": {"Mn–Mn": 3.5}, "lowest_mixture_of_other_formulas": [{"formula": "Cu3Mn3S8", "space_group": "R-3m", "share_of_atoms": 0.5, "formation_energy_eV_per_atom": -0.63, "structure_is_from": "Alexandria"}, {"formula": "CuMn5S8", "space_group": "F-43m", "share_of_atoms": 0.5, "formation_energy_eV_per_atom": -0.863, "structure_is_from": "OQMD"}], "energy_above_that_mixture_meV_per_atom": -42}, "structure": {"origin_choice": 2, "cell": {"a": 9.895}, "sites": [["Cu", "8a", 0.125, 0.125, 0.125], ["Mn", "16d", 0.5, 0.5, 0.5], ["S", "32e", 0.2568, 0.2568, 0.2568]], "relaxed_in": "r²SCAN", "before_relaxation": {"source": "a calculated one, made by putting other elements into a structure from the Materials Project or the Crystallography Open Database and relaxing it with the learned potential PET-OMat", "space_group": "Fd-3m", "origin_choice": 2, "cell": {"a": 9.678}, "sites": [["Cu", "8a", 0.125, 0.125, 0.125], ["Mn", "16d", 0.5, 0.5, 0.5], ["S", "32e", 0.2594, 0.2594, 0.2594]]}}, "notes_on_the_results": {"notes": ["Through its 4 S, Cu shares corners with 12 Mn. Through its 6 S, Mn shares edges with 6 Mn, and corners with 6 Cu.", "The relaxed crystal is itself among the listed phases, one built by analogy with a form of CuCr₂S₄."]}, "run_times": {"relaxation_and_ground_state": ["The learned potential PET-OMat, first guess at the structure, which DFT may not use (14 atoms): 7 s on 4 vCPUs (Intel Xeon).", "r²SCAN single point, 9 runs (spin-polarised): from 11 s (14 atoms, 4×4×4 k-mesh) to 2.5 min (28 atoms, 108 k-points, light settings) on 4 vCPUs, summing to 7.0 min.", "r²SCAN relaxation, 5 runs (spin-polarised): from 9 s (14 atoms, 6×6×6 k-mesh, 7 steps) to 57 s (28 atoms, 96 k-points, 8 steps) on 16 vCPUs (AMD EPYC), summing to 1.9 min.", "r²SCAN single point with band energies, 2 runs (14 atoms, 7×7×7 k-mesh, spin-polarised): 34 s (bands at 2 k-points) and 37 s (bands at 45 k-points) on 4 vCPUs (Intel Xeon).", "Together these used 65 vCPU-minutes."]}}